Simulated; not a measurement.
{"formula": "CuSi2P3", "space_group": "Cc", "property": "self-trapping of a carrier as a small polaron", "of": {"carrier": "electron"}, "method": {"name": "r²SCAN supercell at one k-point, searched from several distortions in PBEsol, with the carrier's self-interaction avoided by taking its energy from an orbital of the distorted, neutral cell and its forces from a run with a twentieth of it", "program": "VASP 6.6.1, with our DFT code for the permittivities", "known_error": "In 34 cases in oxides and halides, of which only three were free holes, it agreed with measurement on whether a carrier traps itself."}, "notes": ["A starting distortion around a single atom was calculated for Si and Cu, and for no other element.", "Only a few of the crystal's bonds and sites were distorted, so a trap elsewhere isn't ruled out."], "values": {"trapping_energy_eV": 0.0}, "structure": {"cell": {"a": 6.383, "b": 11.104, "c": 6.389, "beta": 109.06}, "sites": [["Cu", "4a", 0, 0.0859, 0], ["Si", "4a", 0.0054, 0.249, 0.497], ["Si", "4a", 0.4834, 0.0824, 0.4958], ["P", "4a", 0.1176, 0.0832, 0.3729], ["P", "4a", 0.1245, 0.2526, 0.8769], ["P", "4a", 0.1267, 0.4183, 0.374]], "relaxed_in": "r²SCAN", "starting_structure": "a calculated one from the Alexandria database"}, "ground_state": {"method": "r²SCAN", "program": "our DFT code", "energy_above_hull_meV_per_atom": 0, "magnetic_order": "none"}, "notes_on_the_results": {"notes": ["The supercell has 48 atoms, and its images lie 9.8 Å apart. In that cell, at one mean-value k-point, away from Γ, VASP relaxed four starting distortions with PBEsol, in which none bound the electron, and then the likeliest of them with r²SCAN. In r²SCAN, at that k-point, the undistorted cell's lowest empty orbital is 46% on Si, 35% on P and 19% on Cu, counting only what lies within spheres about the atoms, which would miss much of it if it is s-like.", "No self-trapped electron was found. From the likeliest starting structure it spread too far to count as localised in both functionals, even when the forces that it exerts on the atoms were artificially increased. So the trapping energy is given as 0. A large polaron, wider than the cell, isn't ruled out.", "The remaining notes are on the crystal's structure and ground state.", "At its size, the gap in r²SCAN is typically 20 to 40% too narrow, by our tests, and can be under half the real one."]}, "run_times": {"this_property": ["Our DFT code, r²SCAN single point (12 atoms, 36 k-points): 8 s on 4 vCPUs (AMD EPYC).", "Our DFT code, r²SCAN DFPT permittivity and Born charges with their ground state (12 atoms, 36 k-points): 66 s on 16 vCPUs (AMD EPYC).", "Our DFT code, r²SCAN DFPT Γ-point phonons with their ground state (12 atoms, 36 k-points): 7.7 min on 16 vCPUs (AMD EPYC)."]}}